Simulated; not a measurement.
{"formula": "CuN3", "space_group": "I4_1/amd", "property": "the gap and the moments in a hybrid functional", "method": {"name": "a hybrid functional, starting from the crystal as relaxed in r²SCAN", "program": "dft", "settings": {"hybrid": "r2SCAN0"}, "run_in": "r²SCAN0", "as_run": ["The DFT code calculated the crystal as relaxed in r²SCAN, with no atom moved, in r²SCAN0, which has 25% exact exchange at every range, with the rest of exchange and correlation from r²SCAN."], "in_general": "Bands and any moments are made self-consistent in the hybrid from the ground state's magnetic order, with atoms held and without spin–orbit coupling. The less a crystal screens, the more exact exchange it needs. In our tests against 125 nonmagnetic solids' measured gaps, HSE06 was mostly nearer where PBE0 gave under 5 eV, which averaged 0.5 too wide. PBE0 was nearer above. Beyond 6.5 eV both fell short. The DFT code gives the levels and the moments, and our own scripts find the band edges among them."}, "notes": ["The DFT code calculated the crystal as relaxed in r²SCAN, with no atom moved, in r²SCAN0, which has 25% exact exchange at every range, with the rest of exchange and correlation from r²SCAN."], "values": {"band_gap_by_r²SCAN0_in_eV": 3.2}, "structure": {"origin_choice": 2, "cell": {"a": 8.355, "c": 5.779}, "sites": [["Cu", "8c", 0, 0, 0], ["N", "8d", 0, 0, 0.5], ["N", "16h", 0, 0.0562, 0.6864]], "relaxed_in": "r²SCAN", "starting_structure": "a measured one from the Crystallography Open Database"}, "notes_on_the_results": {"notes": ["Band gap (r²SCAN0): 3.20 eV, direct, at Γ. r²SCAN's own gap is 1.38 eV, and direct."]}, "run_times": {"this_calculation": ["r²SCAN0 single point with band energies (16 atoms, 5×5×5 k-mesh, bands at 3 k-points): 2.1 min on 16 vCPUs (AMD EPYC)."]}}